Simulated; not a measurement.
{"formula": "CaCu2S2", "space_group": "P-3m1", "property": "point defect", "of": {"defect": "Tb on Ca's site"}, "method": {"name": "HSE06 supercell at one k-point, with the atoms held where r²SCAN left them after a search in PBEsol, and corrected for its size, with the 4f electrons of Tb held in the core, as many as Tb³⁺ has", "program": "VASP 6.6.1, with our DFT code for the band gap and the permittivities, and pydefect 0.10.1 for the correction", "known_error": "This sort of defect wasn't checked systematically, but donors' levels deeper than 0.1 eV were 0.3 eV from measured ones on average, and anion vacancies' 0.5 eV; any level at which the 4f shell of Tb gains or loses an electron is missing, and so is any charge that needs one."}, "notes": ["Charges from +1 to −1 were calculated, in a supercell of 60 atoms whose images lie 10.1 Å apart. There, at one mean-value k-point, away from Γ, VASP relaxed eleven defect structures with PBEsol, and then, with r²SCAN, the best at each charge that the defect held. A relaxation stops, often at its first step in the second functional, once it is predicted to gain under 4 meV more in the first or 8 meV in the second, and that gain is counted. One that runs out of steps may have up to 50 meV left. The size correction (after Kumagai and Oba) uses a static permittivity of 12.3 to 13.0 by axis.", "The 4f electrons of Tb are held in the core, so any band edge, level or trapping that they would bring is left out.", "Only the nearest neighbours are listed, so longer bonds may be left out.", "The remaining notes are on the crystal's structure and ground state.", "r²SCAN puts Cu's and Ag's filled d levels too high, so such a compound's gap is typically 0.6 to 1.1 eV too narrow, and can close."], "caution": "Some of these results are doubtful; see the notes after them.", "values": {"host_band_gap_eV": 2.42, "stable_charges": [1, 0], "further_charges_may_be_stable": true, "transition_levels": [{"charges": "+1/0", "above_valence_band_eV": 2.4, "below_conduction_band_eV": 0.02, "kind": "shallow donor"}]}, "structure": {"cell": {"a": 3.894, "c": 6.506}, "sites": [["Ca", "1a", 0, 0, 0], ["Cu", "2d", "1/3", "2/3", 0.3744], ["S", "2d", "1/3", "2/3", 0.7412]], "relaxed_in": "r²SCAN", "starting_structure": "a measured one from the Crystallography Open Database"}, "ground_state": {"method": "r²SCAN", "program": "our DFT code", "energy_above_hull_meV_per_atom": 17, "magnetic_order": "none"}, "notes_on_the_results": {"notes": ["VASP then ran HSE06 on three of the defect's structures and on the perfect cell, with the atoms held. Those are the states that were stable in r²SCAN or might become so, and the hybrid hasn't tested any other charge. The valence-band top is the perfect cell's highest level, moved by r²SCAN's step from its k-point to the true top, and the gap of 2.4 eV is HSE06's by our DFT code.", "As the Fermi level rises through the gap, the defect's charge goes from +1 to 0. (+1/0) is shallow: no deeper state of its electron was found, and a hydrogen-like model with a calculated band mass of 0.23 free-electron masses binds it by roughly 0.02 eV. No negative state was found to be stable in the gap (but no starting structure put a second electron into the first one's distortion).", "Counting from the valence-band top, the study from r²SCAN's energies, in the same gap, has (+1/0) at 2.34 eV. That study's energy at a charge of 0 isn't plain r²SCAN's, whose self-interaction tends to spread a carrier. The trapped electron's energy is taken from its orbital, as calculated in the same structure without that carrier. Not all of that study's levels are settled.", "At a charge of +1, it has 6 S at 2.77 Å and 6 Cu at 3.30 Å, where Ca had 6 S at 2.81 Å and 6 Cu at 3.31 Å.", "A shallow level's depth isn't the hybrid's own, since the model takes its mass and permittivity from the study in r²SCAN. HSE06 often makes so wide a gap too narrow, by a few tenths of an eV or, in the widest, by over 2 eV, so levels may lie further from one edge or both than is given, and one just inside the true gap may be missed.", "The remaining notes are on the crystal's structure and ground state.", "Only estimates put some other structures of this formula higher, so one may still be lower. They rest partly on a stored DFT result in our DFT code's r²SCAN+rVV10, shifted by a fit to the scale of our DFT code's r²SCAN, and partly on a structure that a learned potential relaxed, and DFT didn't."]}, "run_times": {"this_property": ["Our DFT code, r²SCAN single point (5 atoms, 144 k-points): 5 s on 4 vCPUs (AMD EPYC).", "Our DFT code, HSE06 single point with band energies (5 atoms, 144 k-points, bands at 2 k-points): 21 s on 16 vCPUs (AMD EPYC).", "Our DFT code, r²SCAN single point with band energies (5 atoms, 243 k-points, bands at 4 k-points): 5 s on 4 vCPUs (AMD EPYC).", "Our DFT code, r²SCAN DFPT Γ-point phonons, permittivity and Born charges with their ground state (5 atoms, 196 k-points, further k-points of its own for the field's response): 46 s on 4 vCPUs (AMD EPYC).", "pydefect, finite-size charge corrections, 18 runs: 2 to 3 s each on 4 vCPUs, summing to 47 s.", "Its runs, timed or not, include those on the perfect crystal, and the semilocal search for the defect's structures."]}}